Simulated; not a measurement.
{"material": "amorphous SiO₂/largely crystalline HfO₂ with an oxide layer of 75% Ho and 25% Nb", "family": "dipole layers between amorphous silica and largely crystalline hafnia", "design": {"dopant": "Nb", "codopant": "Ho", "share": 75}, "added_cations_1e14_per_cm2": {"Ho": 5.44, "Nb": 1.81}, "method": "Learned potentials made this structure. NEP89 quenched the two films, and PET-MAD relaxed them, and then, with every mass set to 25 u, melted the middle of the stack at 5000 K, held it at 3200 K for 4.5 ps, cooled it to 1400 K in 9 ps and then to 100 K, and relaxed it. r²SCAN in our DFT code at 500 eV (PAW, Γ point, dipole correction) then relaxed it for up to 12 steps, towards 0.12 eV/Å. Atoms tagged 0 stayed where the potentials put them, and those tagged 2 moved as one body. The undoped stacks' and crystalline oxides' values were calculated beforehand in our DFT code, with the same PAW files. A threshold shift is the vacuum step of a blank, which is the same stack with a layer of HfO₂, less this stack's. The learned potential is poor for open 4f shells, so it melted Y in place of Ho, and only the DFT relaxation tells the two apart. There Ho is trivalent, with its 4f electrons held in the core, so their levels are left out of the gap.", "check_against_measurements": "This method missed its check: for six elements, differences between mean shifts were 0.32 V off, where 0.25 was allowed and predicting no change gives 0.44. That supports a large change's direction, and not its size. The other quantities are unchecked. No measured shift was compared for Ho. No measured shift was compared for Nb.", "limits": "There is no silicon channel, gate metal or fixed charge, and the layer was put at the interface by hand. The potentials have no explicit long-range electrostatics. PET-MAD's energies favour large dipoles more than r²SCAN's do, so it probably exaggerates differences between layers. The slab's free faces can set its gap. The melt's height is fixed by an assumed volume for each oxide, which the added thickness mostly repeats.", "note": "This is one small glass. Its step scatters from glass to glass by 0.6 to 1.2 V, depending on the layer, so only the mean of many is a prediction. A state's shares are as our DFT code divides it among the atoms, and another division would give other shares.", "caution": "Some of these results are doubtful; see the notes after them.", "zero_of_the_shifts": "The blank only adds HfO₂ to HfO₂, which should shift nothing, yet its vacuum step lies 0.26 ± 0.05 V from that of the stack with no layer, for an unknown cause. So the zero of these shifts is unsure by about that much, and those from the blank were mostly more negative than the measured ones.", "threshold_shift_of_all_cells_V": {"mean": -0.393, "standard_error": 0.077, "cells": 127, "mean_from_the_stack_with_no_layer": -0.137}, "r2SCAN": {"vacuum_step_hafnia_less_silica_eV": -1.796, "slab_gap_eV": 3.791, "highest_filled_state_shares": {"O": 0.96, "Si": 0.02, "Hf": 0.01, "Nb": 0.0, "Ho": 0.02}, "lowest_empty_state_shares": {"O": 0.33, "Si": 0.0, "Hf": 0.06, "Nb": 0.57, "Ho": 0.03}, "threshold_shift_V": 0.152, "largest_force_left_eV_per_angstrom": 0.037, "dopants": {"Ho": {"effective_coordination_number": 5.35, "oxygen_bond_angstrom": 2.267, "share_of_its_oxygens_on_Si": 0.37, "share_of_its_oxygens_on_Hf": 0.59}, "Nb": {"effective_coordination_number": 4.15, "oxygen_bond_angstrom": 1.906, "share_of_its_oxygens_on_Si": 0.0, "share_of_its_oxygens_on_Hf": 0.7}}, "Si_O_Si_bridges": 42, "oxygens_on_one_Si": 12, "O_O_bonds": 0}, "structure_from_the_learned_potentials": {"cell_angstrom": [10.5, 10.5, 29.0], "elements": "O Si Si O O Si Si O O Si O O Si O O O O O Si O O O O O O O O O Si O O Si O O O Si Si O O O Si O O O Si O O Si O O Si Si Si O Si O O O O Si O O Si Si Si O Si Si O O O O O O Hf O Hf Hf O O O O Hf Hf O Hf O O O O O O Hf Hf O O Hf Hf O O Hf O O Hf Hf O O O O Hf Hf O O Hf O O Hf O O O O O Hf O O Hf O Hf O Hf O O O O Hf O O O Hf O O O O Hf Nb Ho Nb O O O O O Ho Ho Ho Ho Ho O O O O O O O O O", "tags": "0111010000010110100011110101010100000000111101111010001110010101110110011122112221212211122212112211221222211112112111221212121112222212112211211111111111111111111111", "positions_angstrom": [[0.079, 10.281, 7.534], [7.494, 5.434, 10.704], [6.814, 9.6, 12.04], [1.164, 3.753, 9.698], [1.404, 2.57, 7.33], [5.997, 3.674, 8.772], [5.028, 10.358, 6.898], [2.867, 2.865, 5.22], [10.083, 4.404, 7.553], [9.795, 4.608, 5.942], [2.537, 8.238, 8.302], [7.289, 4.319, 9.556], [1.362, 2.436, 5.708], [9.668, 0.767, 9.979], [3.786, 0.596, 10.327], [9.0, 10.304, 5.374], [8.268, 8.853, 11.46], [5.268, 10.115, 8.477], [1.043, 3.939, 8.13], [8.203, 4.44, 5.591], [8.45, 9.192, 8.844], [5.739, 8.453, 12.217], [7.18, 3.17, 13.427], [10.48, 8.384, 9.998], [4.459, 1.349, 6.594], [0.202, 7.21, 12.5], [0.972, 0.906, 5.318], [7.364, 10.165, 13.457], [0.024, 10.211, 5.896], [1.233, 4.822, 12.136], [4.045, 9.175, 6.365], [2.828, 0.958, 11.562], [6.815, 3.069, 7.374], [0.403, 8.743, 5.375], [2.076, 5.134, 7.735], [9.358, 0.05, 8.586], [3.682, 5.298, 7.957], [0.218, 3.483, 5.181], [10.279, 6.094, 5.492], [7.656, 1.917, 5.255], [5.424, 1.623, 16.513], [2.736, 6.645, 12.808], [8.152, 6.743, 9.974], [1.35, 0.343, 11.256], [0.621, 7.326, 6.115], [6.381, 0.176, 10.879], [3.417, 0.307, 12.888], [5.296, 0.665, 9.764], [4.554, 0.623, 15.64], [2.228, 7.192, 5.904], [10.376, 1.006, 11.435], [4.264, 2.882, 6.066], [7.805, 0.562, 6.12], [8.265, 0.832, 7.665], [7.074, 4.685, 12.946], [5.554, 2.239, 9.414], [4.829, 4.943, 9.17], [6.435, 10.212, 6.115], [4.238, 3.925, 7.323], [1.448, 6.454, 11.84], [4.31, 6.599, 7.203], [1.701, 6.652, 10.206], [3.308, 7.849, 6.913], [1.268, 3.455, 11.282], [1.136, 7.691, 9.039], [10.46, 2.606, 11.654], [7.058, 3.302, 5.803], [8.83, 8.212, 10.053], [0.972, 9.343, 14.447], [5.545, 3.432, 5.186], [0.199, 7.421, 7.699], [5.947, 6.986, 16.69], [9.985, 9.179, 17.905], [1.748, 1.501, 14.881], [4.198, 3.792, 22.293], [0.316, 3.795, 23.767], [3.032, 10.262, 14.745], [0.452, 9.113, 19.724], [5.613, 5.547, 21.81], [3.084, 5.542, 22.005], [2.758, 0.291, 23.816], [9.328, 8.101, 15.509], [6.862, 2.041, 23.393], [0.54, 5.53, 19.637], [8.335, 5.542, 22.005], [6.862, 9.04, 23.394], [3.864, 5.725, 15.294], [1.615, 0.385, 19.974], [4.388, 0.258, 20.163], [8.007, 7.29, 23.817], [5.567, 3.795, 23.765], [5.611, 2.045, 21.808], [2.853, 3.941, 18.136], [1.613, 9.039, 23.395], [6.127, 5.336, 11.68], [1.617, 3.684, 19.733], [1.612, 5.541, 23.396], [4.199, 7.292, 22.294], [2.227, 5.796, 18.544], [7.422, 8.94, 18.368], [1.612, 2.041, 23.393], [0.317, 0.295, 23.767], [9.896, 3.033, 15.127], [9.45, 3.792, 22.293], [9.449, 7.293, 22.294], [0.316, 7.296, 23.769], [0.362, 2.046, 21.81], [1.782, 3.917, 16.409], [9.571, 0.28, 19.983], [8.466, 4.114, 18.377], [5.641, 5.428, 19.644], [3.085, 9.041, 22.005], [9.859, 5.542, 18.051], [0.412, 2.046, 19.648], [8.008, 0.29, 23.816], [1.711, 1.861, 17.945], [8.449, 0.246, 18.044], [4.342, 3.748, 20.156], [2.757, 7.289, 23.818], [3.084, 2.043, 22.004], [6.81, 3.511, 19.359], [8.334, 9.042, 22.005], [5.76, 5.058, 16.002], [2.758, 3.791, 23.819], [2.148, 8.663, 18.85], [9.448, 0.293, 22.292], [7.441, 5.952, 19.12], [5.563, 2.038, 19.746], [6.91, 0.598, 19.436], [4.198, 0.292, 22.292], [5.566, 0.296, 23.766], [0.363, 5.546, 21.811], [8.334, 2.043, 22.003], [5.566, 7.295, 23.769], [2.947, 0.062, 18.467], [0.363, 9.045, 21.809], [4.916, 7.312, 19.984], [7.645, 4.8, 16.693], [6.863, 5.541, 23.395], [5.613, 9.045, 21.81], [10.12, 7.308, 20.182], [9.653, 3.872, 20.171], [8.008, 3.791, 23.818], [5.786, 9.187, 19.547], [0.575, 2.058, 16.106], [8.247, 1.558, 14.369], [0.509, 8.777, 16.176], [4.647, 5.009, 17.88], [7.009, 1.13, 16.674], [3.826, 8.455, 15.003], [9.671, 0.486, 12.772], [4.524, 1.791, 17.964], [4.727, 7.13, 13.504], [3.705, 7.451, 17.088], [1.847, 5.453, 14.818], [8.053, 7.099, 17.292], [9.571, 8.826, 13.369], [8.424, 5.073, 12.03], [2.08, 9.976, 16.677], [9.762, 0.537, 16.145], [9.447, 2.241, 18.137], [4.565, 9.326, 18.022], [1.462, 7.165, 16.185], [6.49, 5.646, 14.144], [5.404, 3.1, 15.91], [2.601, 2.594, 11.63]]}, "structure_after_r2SCAN": {"cell_angstrom": [10.5, 10.5, 29.0], "elements": "O Si Si O O Si Si O O Si O O Si O O O O O Si O O O O O O O O O Si O O Si O O O Si Si O O O Si O O O Si O O Si O O Si Si Si O Si O O O O Si O O Si Si Si O Si Si O O O O O O Hf O Hf Hf O O O O Hf Hf O Hf O O O O O O Hf Hf O O Hf Hf O O Hf O O Hf Hf O O O O Hf Hf O O Hf O O Hf O O O O O Hf O O Hf O Hf O Hf O O O O Hf O O O Hf O O O O Hf Nb Ho Nb O O O O O Ho Ho Ho Ho Ho O O O O O O O O O", "tags": "0111010000010110100011110101010100000000111101111010001110010101110110011122112221212211122212112211221222211112112111221212121112222212112211211111111111111111111111", "positions_angstrom": [[0.079, 10.281, 7.534], [7.566, 5.447, 10.58], [6.854, 9.617, 11.975], [1.171, 3.754, 9.697], [1.404, 2.57, 7.33], [5.982, 3.689, 8.738], [5.028, 10.358, 6.898], [2.867, 2.865, 5.22], [10.083, 4.404, 7.553], [9.795, 4.608, 5.942], [2.537, 8.238, 8.302], [7.302, 4.36, 9.439], [1.362, 2.436, 5.708], [9.669, 0.789, 9.963], [3.762, 0.667, 10.171], [9.0, 10.304, 5.374], [8.308, 8.86, 11.405], [5.268, 10.115, 8.477], [1.043, 3.939, 8.13], [8.203, 4.44, 5.591], [8.461, 9.192, 8.808], [5.799, 8.449, 12.106], [7.34, 3.182, 13.296], [10.512, 8.416, 9.978], [4.459, 1.349, 6.594], [0.25, 7.186, 12.423], [0.972, 0.906, 5.318], [7.417, 10.186, 13.376], [0.024, 10.211, 5.896], [1.312, 4.817, 12.142], [4.045, 9.175, 6.365], [2.869, 0.973, 11.458], [6.815, 3.069, 7.374], [0.403, 8.743, 5.375], [2.076, 5.134, 7.735], [9.358, 0.05, 8.586], [3.682, 5.298, 7.957], [0.218, 3.483, 5.181], [10.279, 6.094, 5.492], [7.656, 1.917, 5.255], [5.636, 1.566, 16.231], [2.835, 6.653, 12.665], [8.194, 6.764, 9.868], [1.386, 0.362, 11.186], [0.621, 7.326, 6.115], [6.385, 0.207, 10.845], [3.569, 0.254, 12.688], [5.308, 0.694, 9.725], [4.733, 0.56, 15.399], [2.228, 7.192, 5.904], [10.421, 1.02, 11.389], [4.264, 2.882, 6.066], [7.805, 0.562, 6.12], [8.265, 0.832, 7.665], [7.258, 4.689, 12.814], [5.582, 2.265, 9.407], [4.808, 4.948, 9.176], [6.435, 10.212, 6.115], [4.238, 3.925, 7.323], [1.498, 6.447, 11.776], [4.31, 6.599, 7.203], [1.695, 6.613, 10.142], [3.308, 7.849, 6.913], [1.307, 3.455, 11.275], [1.144, 7.692, 9.018], [10.5, 2.612, 11.656], [7.058, 3.302, 5.803], [8.866, 8.221, 10.004], [1.144, 9.272, 14.207], [5.545, 3.432, 5.186], [0.199, 7.421, 7.699], [6.159, 6.886, 16.566], [10.252, 9.112, 17.652], [1.908, 1.401, 14.616], [4.512, 3.732, 21.981], [0.63, 3.735, 23.456], [3.232, 10.152, 14.519], [0.755, 9.049, 19.426], [5.928, 5.487, 21.498], [3.398, 5.482, 21.693], [3.072, 0.231, 23.504], [9.514, 8.036, 15.318], [7.176, 1.981, 23.082], [0.818, 5.474, 19.314], [8.649, 5.482, 21.693], [7.177, 8.981, 23.082], [4.084, 5.647, 15.062], [1.908, 0.318, 19.672], [4.673, 0.196, 19.855], [8.321, 7.23, 23.505], [5.881, 3.735, 23.453], [5.925, 1.985, 21.496], [3.112, 3.847, 17.835], [1.927, 8.98, 23.083], [6.239, 5.356, 11.604], [1.903, 3.628, 19.436], [1.927, 5.481, 23.084], [4.514, 7.232, 21.982], [2.5, 5.725, 18.216], [7.696, 8.87, 18.061], [1.927, 1.981, 23.081], [0.631, 0.235, 23.455], [10.065, 2.966, 14.906], [9.764, 3.732, 21.981], [9.763, 7.234, 21.982], [0.63, 7.236, 23.458], [0.676, 1.986, 21.498], [1.988, 3.827, 16.139], [9.864, 0.229, 19.683], [8.747, 4.051, 18.073], [5.929, 5.37, 19.335], [3.399, 8.981, 21.693], [10.135, 5.486, 17.732], [0.705, 1.984, 19.344], [8.322, 0.231, 23.504], [1.994, 1.793, 17.656], [8.723, 0.164, 17.762], [4.637, 3.684, 19.866], [3.072, 7.229, 23.506], [3.398, 1.984, 21.692], [7.088, 3.442, 19.035], [8.648, 8.983, 21.693], [5.981, 4.988, 15.776], [3.073, 3.731, 23.507], [2.442, 8.572, 18.558], [9.762, 0.233, 21.98], [7.751, 5.871, 18.864], [5.85, 1.979, 19.445], [7.185, 0.533, 19.13], [4.512, 0.233, 21.98], [5.88, 0.236, 23.454], [0.678, 5.486, 21.499], [8.649, 1.983, 21.692], [5.88, 7.235, 23.457], [3.227, 0.01, 18.166], [0.677, 8.985, 21.497], [5.188, 7.249, 19.674], [7.884, 4.731, 16.419], [7.177, 5.481, 23.083], [5.927, 8.985, 21.498], [10.417, 7.247, 19.872], [9.948, 3.816, 19.855], [8.323, 3.731, 23.506], [6.055, 9.126, 19.221], [0.767, 1.993, 15.848], [8.369, 1.541, 14.232], [0.736, 8.69, 15.934], [4.894, 4.903, 17.614], [7.223, 1.097, 16.39], [4.04, 8.359, 14.803], [9.74, 0.463, 12.716], [4.768, 1.737, 17.69], [4.87, 7.017, 13.291], [3.928, 7.364, 16.879], [2.053, 5.382, 14.608], [8.284, 7.011, 17.026], [9.664, 8.824, 13.255], [8.559, 5.05, 11.84], [2.277, 9.911, 16.425], [9.935, 0.451, 15.891], [9.751, 2.184, 17.827], [4.834, 9.266, 17.711], [1.69, 7.089, 15.922], [6.74, 5.705, 13.992], [5.6, 3.038, 15.622], [2.641, 2.6, 11.611]]}, "notes_on_the_results": {"known_limit": "Where our DFT code holds a lanthanide's 4f shell in the core, it uses pslibrary's PAW files with an added f projector. That projector was set by agreement with VASP, so a repeat in VASP isn't wholly independent. "}, "run_times": ["melt and quench of 2 cells with the learned potential PET-MAD, 64 runs (166 atoms): 2,017 to 4,886 s each on 4 vCPUs (AMD EPYC, Intel Xeon).", "r²SCAN relaxation in our DFT code, 128 runs (166 atoms): 128 to 1,450 s each on 16 vCPUs (AMD EPYC, Intel Xeon).", "HSE06 single point in our DFT code, 4 runs (166 atoms): 413 to 630 s each on 16 vCPUs (AMD EPYC)."]}